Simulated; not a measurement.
{"film": "amorphous Al₂O₃", "guest": "Ni", "charge": "0", "method": "Plane-wave PAW DFT in our DFT code, at Γ, in fixed periodic cells with one added atom of the guest. Many starts were proposed by a learned potential, and r²SCAN found every structure here, with a cutoff of 330 eV, coarse grids and a held total spin. Energies are single points at those structures, with a free spin and the program's search for lower electronic states, in r²SCAN, r²SCAN+rVV10 and PBEsol at 570 eV, and in HSE06 and DD-PBE0 at 510 eV. (The cutoffs are smooth, and the program's warnings quote their upper ends, 10% higher.) Another method may prefer another site, spin or path than r²SCAN's. DD-PBE0 is PBE0 with 1/ε∞ of exact exchange, here 0.36. A full shell with a wide gap was tested for a magnetic state only in r²SCAN. There is no spin–orbit coupling, and no thermal or zero-point term. A cell's highest filled and lowest empty Kohn–Sham levels are given where they lie at the guest, shifted for its images, which can put them outside the gap.", "cells": "The film is modelled by 6 periodic cells, with no surface, which were chosen from 8 for a low energy and a wide gap. First the learned potential PET-MAD-S 1.6 quenched them from the melt at a median rate of about 60 K/ps, with springs to keep hot anions from pairing. r²SCAN, in an earlier build of our DFT code, then aged each by keeping whichever of over 100 local disturbances lowered it, and r²SCAN+rVV10 relaxed it to zero stress. This record uses 4 of them.", "check_against_measurements": "This film and charge haven't been checked. In the method's main check, which it missed, singly charged ions' barriers in SiO₂ and As₂Se₃ were about a quarter too low. Six looser comparisons were from 56% too low to 31% too high, and four disputed or doubtful measurements were missed by factors of 2 to 9.", "known_errors": "Cells' barriers scatter by a median 21% of their mean. A missed chain leaves a barrier too high, and a missed site too low. Searched twice as hard from another seed, 11 barriers under 2.8 eV moved by a mean of 7% (37% at worst). Higher ones are usually too high: 11 moved by a mean of 12% (39% at worst), mostly downwards. The RPA, at r²SCAN's structures, differed from 113 full shells' barriers by a mean of 4%, and VASP's r²SCAN from 14 barriers by 1%. In cells four times as large, 9 barriers at charge +1 moved by a mean of 1.4%, and 3 other saddles weren't found again. Real films have rarer and deeper traps, and other defects, than a few small cells do.", "film_alone": {"atoms_in_a_cell": {"Al": 44, "O": 66}, "density_g_per_cm3": 3.18, "r²SCAN_permittivity_at_Γ_as_a_median_of_three_cells": {"static": 7.99, "optical": 2.79}, "gap_at_Γ_eV": {"r²SCAN": 4.46, "r²SCAN+rVV10": 4.38, "PBEsol": 3.7, "HSE06": 5.53, "DD-PBE0": 7.41}}, "definitions": "A cell's barrier is the highest top on the lowest chain of hops found that takes the guest from its lowest site to a site at least 10 Å away, and counts from the lowest site. The search, in r²SCAN, pulled the guest from the low sites in many directions, ran elastic bands between some of them, converged the saddles that mattered, and relaxed to both sides of each. The other methods were run only at the first site and r²SCAN's one or two highest tops, so they can miss their own highest. It's that atom's own barrier, with no field and no other defect. The charge is the whole cell's, and the barrier has no correction for its images. The film's strain energy is that of its atoms as they stand, with the guest taken away, over the untouched film. Its lasting change compares the last site with the first, each emptied and relaxed. Two of the film's atoms count as bonded up to 0.33 Å over their covalent radii's sum, unless both are Si, Ge, B or P and they share two or more N, O or C neighbours. A bond is listed as broken or made only if their distance also changes by over 0.5 Å, and a metal's contacts with metals, Si or Ge aren't listed.", "this_charge's_mean_energy_over_the_stablest_at_mid-gap_eV": {"r²SCAN": 1.66, "HSE06": 2.74}, "mean_barrier_eV": {"r²SCAN": 1.99, "r²SCAN+rVV10": 2.0, "PBEsol": 1.9, "HSE06": 1.98, "DD-PBE0": 1.96}, "methods_spread_percent_of_r²SCAN's": 5, "methods_agree_on_the_cells'_order": true, "rates": {"about": "log₁₀ of the rate a second of such a move, from each method's mean barrier, with an assumed prefactor of 10¹³ a second, no field, and the film and the charge unchanged. An error of 0.2 eV is 1.5 powers of ten at 400 °C.", "100 °C": {"r²SCAN": -13.9, "r²SCAN+rVV10": -14.0, "PBEsol": -12.7, "HSE06": -13.7, "DD-PBE0": -13.5, "r²SCAN's_slowest_and_fastest_cells": [-19.3, -6.5]}, "400 °C": {"r²SCAN": -1.9, "r²SCAN+rVV10": -2.0, "PBEsol": -1.2, "HSE06": -1.8, "DD-PBE0": -1.7, "r²SCAN's_slowest_and_fastest_cells": [-4.9, 2.2]}}, "by_cell": {"cell 1": {"search": "4 paths that a learned potential proposed, 415 pulls and 26 bands met 129 sites and 46 converged saddles, in 11,466 force calls, of which the last 3,990 gained little or nothing.", "barrier_eV": {"r²SCAN": 2.39, "r²SCAN+rVV10": 2.43, "PBEsol": 2.19, "HSE06": 2.35, "DD-PBE0": 2.34}, "r²SCAN": {"lowest_site": {"film's_bonds_changed": "none", "neighbours_Å": "O 1.87, O 1.89, Al 2.22", "guest's_Bader_charge_e": -0.01, "cell's_moment_μB": 0, "highest_filled_level": {"over_the_film's_valence_edge_eV": 2.89, "share_on_the_guest": 0.92}, "film's_strain_energy_eV": 0.53, "atoms_within_3.6_Å_of_the_guest_xyz": "O 1.64 -0.89 -0.15; O -1.84 0.26 0.38; Al 0.23 -2.20 0.21; Al -1.81 0.37 2.27; Al -2.58 1.09 -1.05; O -0.23 1.11 2.87; O -1.60 -2.61 0.37; Al -2.78 -1.33 -0.22; O 1.42 2.81 -0.46; O -1.22 -1.33 2.66; Al 2.94 -0.53 1.21; Al 2.62 -0.78 -1.78; O -2.00 0.69 -2.67; O 0.79 -2.81 1.76; O 3.00 0.99 -1.63; O 0.30 -3.39 -1.09"}, "highest_top": {"distance_from_the_lowest_site_Å": 6.8, "film's_bonds_changed_since_then": {"broken": {"Al–O": 1}}, "neighbours_Å": "O 1.79, O 1.92, Al 2.12", "guest's_Bader_charge_e": -0.11, "cell's_moment_μB": 0, "highest_filled_level": {"over_the_film's_valence_edge_eV": 3.1, "share_on_the_guest": 0.84}, "film's_strain_energy_eV": 2.12, "atoms_within_3.6_Å_of_the_guest_xyz": "O 1.55 0.79 -0.43; O -1.43 -0.52 1.17; Al -1.23 1.40 1.01; Al 2.18 -0.92 -0.04; Al -1.65 -1.81 0.01; O 1.60 -1.03 1.71; O -1.85 1.81 -0.85; O -0.39 -2.72 -0.81; O 1.85 -1.42 -1.78; O -0.13 0.64 2.86; Al -0.54 -1.11 2.82; Al 1.77 2.42 -0.87; O -2.63 -1.15 -1.28; Al -2.88 0.53 -1.54; Al 0.43 -2.33 -2.39; O -0.79 3.10 1.46; O -0.27 -2.77 2.17; O 0.57 2.74 -2.19"}, "hops": [{"top_eV": 1.86, "neighbours_at_the_top_Å": "O 1.84, O 2.20, O 2.50, Al 2.56", "next_site_eV": 1.15, "neighbours_there_Å": "O 1.95, O 1.97, O 2.16, O 2.28, Al 2.38, Al 2.43", "guest_moves_Å": 3.5, "film's_largest_move_Å": 0.3, "lesser_sites_passed": 2}, {"top_eV": 1.52, "neighbours_at_the_top_Å": "O 1.94, O 2.12, Al 2.19", "next_site_eV": 0.86, "neighbours_there_Å": "O 1.89, O 1.91, Al 2.28, O 2.38", "guest_moves_Å": 2.2, "film's_largest_move_Å": 0.5, "lesser_sites_passed": 1}, {"top_eV": 1.84, "neighbours_at_the_top_Å": "O 1.90, O 2.14, O 2.50, Al 2.51, Al 2.99", "next_site_eV": 0.95, "neighbours_there_Å": "O 1.81, O 1.84, Al 2.21", "guest_moves_Å": 2.9, "film's_largest_move_Å": 0.7, "lesser_sites_passed": 1}, {"top_eV": 2.39, "neighbours_at_the_top_Å": "O 1.79, O 1.92, Al 2.12", "next_site_eV": 1.74, "neighbours_there_Å": "O 1.84, O 1.88, Al 2.10, O 2.12, O 2.31", "guest_moves_Å": 1.8, "film's_largest_move_Å": 1.1, "lesser_sites_passed": 1}, {"top_eV": 2.17, "neighbours_at_the_top_Å": "O 1.81, O 2.04, O 2.06, Al 2.11, O 2.18", "next_site_eV": 0.37, "neighbours_there_Å": "O 1.89, O 1.90, Al 2.52", "guest_moves_Å": 3.4, "film's_largest_move_Å": 0.7, "lesser_sites_passed": 2}, {"top_eV": 1.6, "neighbours_at_the_top_Å": "O 1.90, O 2.37, O 2.46, Al 2.79", "next_site_eV": 1.0, "neighbours_there_Å": "O 1.86, O 1.90, O 2.17, Al 2.31, Al 2.34", "guest_moves_Å": 2.6, "film's_largest_move_Å": 0.6}], "film's_bonds_changed_at_the_end": "none", "lasting_change_in_the_film_eV": 0.0}}, "cell 2": {"search": "7 paths that a learned potential proposed, 608 pulls and 24 bands met 145 sites and 53 converged saddles, in 13,424 force calls, of which the last 3,790 gained little or nothing.", "barrier_eV": {"r²SCAN": 2.1, "r²SCAN+rVV10": 2.13, "PBEsol": 1.97, "HSE06": 2.12, "DD-PBE0": 2.13}, "r²SCAN": {"lowest_site": {"film's_bonds_changed": {"broken": {"Al–O": 1}, "made": {"Al–O": 1}}, "neighbours_Å": "O 1.92, O 1.95, Al 2.31, Al 2.75", "guest's_Bader_charge_e": -0.0, "cell's_moment_μB": 0, "highest_filled_level": {"over_the_film's_valence_edge_eV": 2.57, "share_on_the_guest": 0.9}, "film's_strain_energy_eV": 0.78, "atoms_within_3.6_Å_of_the_guest_xyz": "O -1.56 0.78 -0.80; O 1.85 -0.24 0.55; Al 1.84 1.14 -0.79; Al -1.22 -0.19 2.47; O -1.03 -2.55 -0.85; O 0.87 2.62 -0.93; O -0.69 -1.92 2.08; Al -0.87 2.54 -1.35; O -2.67 0.09 1.56; Al -2.75 1.59 0.54; Al -2.03 0.21 -2.52; Al -0.32 -3.20 0.65; Al 2.74 -1.84 0.35; O 1.38 -3.05 0.04; O -0.75 1.56 2.87; O 2.27 0.74 -2.48"}, "highest_top": {"distance_from_the_lowest_site_Å": 4.5, "film's_bonds_changed_since_then": {"broken": {"Al–O": 1}}, "neighbours_Å": "O 1.82, O 1.96, O 2.14, Al 2.30, Al 2.32", "guest's_Bader_charge_e": -0.11, "cell's_moment_μB": 0, "highest_filled_level": {"over_the_film's_valence_edge_eV": 2.89, "share_on_the_guest": 0.81}, "film's_strain_energy_eV": 2.11, "atoms_within_3.6_Å_of_the_guest_xyz": "O 0.35 -0.33 -1.75; O -0.79 -1.15 1.38; O 1.31 0.73 1.52; Al -0.10 -2.09 -0.96; Al 0.88 1.54 -1.50; Al 0.70 -0.75 2.17; Al -2.48 -0.69 1.50; O -2.42 0.12 -2.05; O -2.02 2.50 0.28; O -1.96 0.85 2.43; O 2.55 1.86 -0.74; O 1.93 -2.00 1.69; O 0.70 3.20 -0.26; Al 2.92 1.16 1.03; Al -2.82 1.44 -0.95; Al 1.73 -1.00 -2.64; O -0.02 -3.39 0.25; O -1.76 -2.63 -1.32; O -3.46 0.43 0.40; O -0.31 2.55 -2.41"}, "hops": [{"top_eV": 2.08, "neighbours_at_the_top_Å": "O 1.85, O 2.04, O 2.31, Al 2.34, Al 2.35, Al 2.92", "next_site_eV": 1.46, "neighbours_there_Å": "O 1.79, O 1.88, O 2.14, Al 2.17", "guest_moves_Å": 4.3, "film's_largest_move_Å": 0.7, "lesser_sites_passed": 4}, {"top_eV": 2.1, "neighbours_at_the_top_Å": "O 1.82, O 1.96, O 2.14, Al 2.30, Al 2.32", "next_site_eV": 0.51, "neighbours_there_Å": "O 1.80, O 1.81, Al 2.19, O 2.32, O 2.34, Al 2.39", "guest_moves_Å": 2.7, "film's_largest_move_Å": 0.9, "lesser_sites_passed": 6}, {"top_eV": 1.95, "neighbours_at_the_top_Å": "O 1.97, O 2.04, O 2.08, Al 2.42, Al 2.56, Al 2.67", "next_site_eV": 1.01, "neighbours_there_Å": "O 1.82, O 1.83, Al 2.20, Al 2.36, O 2.44", "guest_moves_Å": 1.9, "film's_largest_move_Å": 0.6, "lesser_sites_passed": 2}, {"top_eV": 1.82, "neighbours_at_the_top_Å": "O 1.83, O 2.03, Al 2.16, O 2.35, O 2.36, Al 2.66", "next_site_eV": 0.63, "neighbours_there_Å": "O 1.81, O 1.88, Al 2.37, Al 2.43", "guest_moves_Å": 2.8, "film's_largest_move_Å": 1.6, "lesser_sites_passed": 2}, {"top_eV": 1.46, "neighbours_at_the_top_Å": "O 1.84, O 2.21, O 2.25, Al 2.31, O 2.44, Al 2.51, Al 2.75", "next_site_eV": 0.56, "neighbours_there_Å": "O 1.85, O 1.88, Al 2.27, O 2.31", "guest_moves_Å": 1.6, "film's_largest_move_Å": 1.0, "lesser_sites_passed": 1}, {"top_eV": 1.68, "neighbours_at_the_top_Å": "O 1.86, O 2.28, O 2.28, Al 2.29, O 2.42", "next_site_eV": 1.28, "neighbours_there_Å": "O 1.89, O 1.93, Al 2.48", "guest_moves_Å": 1.6, "film's_largest_move_Å": 0.6}], "film's_bonds_changed_at_the_end": {"broken": {"Al–O": 3}, "made": {"Al–O": 2}}, "lasting_change_in_the_film_eV": 0.18}}, "cell 3": {"search": "325 pulls and 5 bands met 116 sites and 40 converged saddles, in 8,935 force calls, of which the last 4,181 gained little or nothing.", "barrier_eV": {"r²SCAN": 2.01, "r²SCAN+rVV10": 2.01, "PBEsol": 1.94, "HSE06": 1.99, "DD-PBE0": 1.96}, "r²SCAN": {"lowest_site": {"film's_bonds_changed": {"broken": {"Al–O": 1}}, "neighbours_Å": "O 1.87, O 1.90, Al 2.35, O 2.47", "guest's_Bader_charge_e": -0.02, "cell's_moment_μB": 0, "highest_filled_level": {"over_the_film's_valence_edge_eV": 2.67, "share_on_the_guest": 0.87}, "film's_strain_energy_eV": 0.92, "atoms_within_3.6_Å_of_the_guest_xyz": "O 1.81 -0.28 0.37; O -1.54 0.84 -0.73; Al -0.03 -0.47 -2.30; O -1.28 0.97 1.88; Al -0.62 2.32 -1.36; Al 2.28 1.24 1.05; O 0.44 1.27 -2.51; Al -2.62 0.98 0.65; Al 2.38 -1.44 -0.77; O -1.45 -1.57 -1.95; O 0.04 2.96 0.31; Al -1.29 -2.72 -0.66; O 1.38 -1.62 -2.25; O 1.27 1.61 2.40; Al -0.31 2.58 2.00; O -2.22 -2.62 0.84; Al -1.29 -0.09 3.29"}, "highest_top": {"distance_from_the_lowest_site_Å": 2.9, "film's_bonds_changed_since_then": {"broken": {"Al–O": 1}, "made": {"Al–O": 1}}, "neighbours_Å": "O 1.95, Al 2.33, O 2.33, O 2.43, O 2.47, Al 2.56", "guest's_Bader_charge_e": -0.03, "cell's_moment_μB": 0.0, "guest's_Hirshfeld_moment_μB": 0.27, "highest_filled_level": {"over_the_film's_valence_edge_eV": 3.17, "share_on_the_guest": 0.79}, "film's_strain_energy_eV": 1.22, "atoms_within_3.6_Å_of_the_guest_xyz": "O -1.06 0.31 -1.60; Al -0.86 1.94 -0.97; O 1.82 1.46 -0.01; Al 0.06 -0.92 -2.25; O 0.84 0.44 2.24; O -1.09 2.07 0.77; Al 1.12 -2.31 -0.01; O 2.38 -1.24 0.61; Al 2.45 0.44 1.23; Al -0.70 1.33 2.35; O -0.42 -2.63 0.91; O 0.32 -2.57 -1.60; O -2.11 0.33 2.58; O 1.67 -0.57 -2.96; Al 1.94 2.72 -1.13; O 0.28 3.10 -1.67"}, "hops": [{"top_eV": 0.98, "neighbours_at_the_top_Å": "O 1.90, Al 2.62, Al 2.81", "next_site_eV": 0.51, "neighbours_there_Å": "O 1.89, O 1.91", "guest_moves_Å": 2.6, "film's_largest_move_Å": 0.3, "lesser_sites_passed": 1}, {"top_eV": 2.01, "neighbours_at_the_top_Å": "O 1.95, Al 2.33, O 2.33, O 2.43, O 2.47, Al 2.56", "next_site_eV": 0.69, "neighbours_there_Å": "O 1.83, O 1.91, Al 2.35, Al 2.41, O 2.41", "guest_moves_Å": 3.2, "film's_largest_move_Å": 0.9, "lesser_sites_passed": 1}, {"top_eV": 1.97, "neighbours_at_the_top_Å": "O 1.92, O 2.08, O 2.21, O 2.24, Al 2.42, Al 2.44", "next_site_eV": 1.28, "neighbours_there_Å": "O 1.82, O 1.86, Al 2.19", "guest_moves_Å": 1.6, "film's_largest_move_Å": 0.6}, {"top_eV": 1.91, "neighbours_at_the_top_Å": "O 1.83, O 2.14, Al 2.19, O 2.38", "next_site_eV": 0.7, "neighbours_there_Å": "O 1.81, O 1.84, O 2.11, Al 2.27, Al 2.36", "guest_moves_Å": 3.0, "film's_largest_move_Å": 0.8, "lesser_sites_passed": 2}, {"top_eV": 1.31, "neighbours_at_the_top_Å": "O 1.95, O 1.97, O 2.19, Al 2.25, Al 2.45, Al 2.79", "next_site_eV": 0.11, "neighbours_there_Å": "O 1.79, O 1.91, O 2.29, Al 2.48, Al 2.51, Al 2.60", "guest_moves_Å": 1.7, "film's_largest_move_Å": 1.1, "lesser_sites_passed": 2}, {"top_eV": 1.58, "neighbours_at_the_top_Å": "O 1.83, O 2.05, Al 2.41, O 2.46, Al 2.89", "next_site_eV": 0.87, "neighbours_there_Å": "O 1.95, O 2.10, Al 2.32, O 2.46", "guest_moves_Å": 2.8, "film's_largest_move_Å": 0.3, "lesser_sites_passed": 2}], "film's_bonds_changed_at_the_end": {"broken": {"Al–O": 3}, "made": {"Al–O": 3}}, "lasting_change_in_the_film_eV": 0.24}}, "cell 4": {"search": "8 paths that a learned potential proposed, 592 pulls and 27 bands met 145 sites and 57 converged saddles, in 13,143 force calls, of which the last 3,846 gained little or nothing.", "barrier_eV": {"r²SCAN": 1.44, "r²SCAN+rVV10": 1.45, "PBEsol": 1.52, "HSE06": 1.47, "DD-PBE0": 1.4}, "r²SCAN": {"lowest_site": {"film's_bonds_changed": "none", "neighbours_Å": "O 1.79, O 1.81", "guest's_Bader_charge_e": -0.08, "cell's_moment_μB": 0, "highest_filled_level": {"over_the_film's_valence_edge_eV": 2.48, "share_on_the_guest": 0.85}, "film's_strain_energy_eV": 0.94, "atoms_within_3.6_Å_of_the_guest_xyz": "O -0.98 1.49 -0.19; O 0.79 -1.59 0.37; Al -1.80 0.81 1.27; Al -0.98 -2.25 -0.12; Al 1.85 -1.35 -1.10; O 2.29 0.23 -1.70; O 2.26 1.19 1.49; O -1.64 -1.89 -1.75; O -1.82 -0.55 2.43; O -0.55 1.88 2.39; Al 0.98 1.11 2.72; Al 1.11 1.13 -2.67; Al -0.48 3.09 -0.57; O -3.26 0.26 0.10; Al 1.21 -2.13 2.17; O 0.94 -2.11 -2.35; O -0.27 0.35 -3.37; O 0.71 -0.55 3.28; O 0.75 2.67 -1.98; Al -0.60 -1.38 -3.13; O -2.61 -2.36 0.71"}, "highest_top": {"distance_from_the_lowest_site_Å": 9.2, "film's_bonds_changed_since_then": {"broken": {"Al–O": 4}, "made": {"Al–O": 5}}, "neighbours_Å": "O 1.89, O 2.24, Al 2.44, O 2.45, Al 2.58", "guest's_Bader_charge_e": 0.09, "cell's_moment_μB": 0.0, "guest's_Hirshfeld_moment_μB": 0.23, "highest_filled_level": {"over_the_film's_valence_edge_eV": 3.22, "share_on_the_guest": 0.82}, "film's_strain_energy_eV": 1.21, "atoms_within_3.6_Å_of_the_guest_xyz": "O 0.88 -0.40 1.62; O -0.75 2.07 -0.43; Al 1.33 1.66 1.20; O -0.95 -1.17 -1.93; Al 2.23 -0.07 -1.30; O 1.94 1.62 -0.60; O -1.37 -1.97 1.39; O 1.76 -1.90 -1.12; O -2.66 0.63 0.97; Al 0.51 2.45 -1.49; Al -0.20 -1.39 2.56; Al -2.41 1.65 -0.39; Al 0.60 -1.69 -2.58; Al -2.80 -1.09 1.03; O 1.45 -0.05 -2.90; Al 1.47 -2.89 0.46; O 0.41 1.93 2.82; O -2.98 0.57 -1.66; Al -2.69 -1.33 -1.90; Al 2.55 -0.71 2.42"}, "hops": [{"top_eV": 1.14, "neighbours_at_the_top_Å": "O 1.80, O 1.81, Al 2.32, Al 2.42", "next_site_eV": 0.35, "neighbours_there_Å": "O 1.80, O 1.83, Al 2.34, Al 2.99", "guest_moves_Å": 0.2, "film's_largest_move_Å": 2.0, "lesser_sites_passed": 1}, {"top_eV": 0.98, "neighbours_at_the_top_Å": "O 1.87, O 2.06, O 2.16, Al 2.41", "next_site_eV": 0.38, "neighbours_there_Å": "O 1.82, O 1.87, Al 2.34", "guest_moves_Å": 2.2, "film's_largest_move_Å": 0.5, "lesser_sites_passed": 1}, {"top_eV": 1.28, "neighbours_at_the_top_Å": "O 1.92, O 1.92, Al 2.30, O 2.31, Al 2.82", "next_site_eV": 0.4, "neighbours_there_Å": "O 1.85, O 1.88, Al 2.33, Al 3.03", "guest_moves_Å": 2.6, "film's_largest_move_Å": 0.4, "lesser_sites_passed": 4}, {"top_eV": 1.29, "neighbours_at_the_top_Å": "O 1.84, O 2.12, O 2.12, Al 2.32", "next_site_eV": 0.27, "neighbours_there_Å": "O 1.90, O 2.04, O 2.22, Al 2.28, Al 2.35, O 2.45", "guest_moves_Å": 4.0, "film's_largest_move_Å": 0.5, "lesser_sites_passed": 4}, {"top_eV": 1.44, "neighbours_at_the_top_Å": "O 1.89, O 2.24, Al 2.44, O 2.45, Al 2.58", "next_site_eV": 0.18, "neighbours_there_Å": "O 1.87, O 1.91, Al 2.33, Al 2.82", "guest_moves_Å": 4.0, "film's_largest_move_Å": 0.5, "lesser_sites_passed": 2}, {"top_eV": 0.99, "neighbours_at_the_top_Å": "O 1.86, O 2.01, O 2.33, Al 2.34", "next_site_eV": 0.87, "neighbours_there_Å": "O 1.83, O 1.85, Al 2.34, Al 2.38", "guest_moves_Å": 1.7, "film's_largest_move_Å": 0.5, "lesser_sites_passed": 3}], "film's_bonds_changed_at_the_end": {"broken": {"Al–O": 3}, "made": {"Al–O": 6}}, "lasting_change_in_the_film_eV": -0.08}}}, "doubts": ["Some of these results are doubtful; see the notes after them."], "notes_on_the_results": {"doubts": ["At the highest top in cell 3, the state in HSE06 and DD-PBE0 has opposite spins on different atoms, but the structure was found without spin.", "At the highest top in cell 4, the state in HSE06 and DD-PBE0 has opposite spins on different atoms, but the structure was found without spin."]}, "run_times": ["further relaxations at one charge, in r²SCAN at the searches' cutoff, in our DFT code, 4 runs (111 atoms): 769 to 1,612 s each on 16 vCPUs (Intel Xeon, Intel Xeon Platinum 8488C).", "a stretch of the search for hops, in r²SCAN at the searches' cutoff, in our DFT code, 11 runs (111 atoms): 5 to 8,052 s each on 16 vCPUs (AMD EPYC, Intel Xeon, Intel Xeon 6975P-C).", "searches for saddles and their ends with a learned potential, and not DFT, 6 runs (111 atoms): 405 to 532 s each on one shared H100.", "saddles from proposed paths, in r²SCAN at the searches' cutoff, in our DFT code, 3 runs (111 atoms): 921 to 1,659 s each on 16 vCPUs (Intel Xeon, Intel Xeon Platinum 8488C).", "bands that could complete a lower chain, in r²SCAN at the searches' cutoff, in our DFT code, 5 runs (111 atoms): 39 to 48 s each on one H100.", "a stretch of the search for hops, in r²SCAN at the searches' cutoff, in our DFT code, 2 runs (111 atoms): 427 to 472 s each on one H100.", "single points in r²SCAN, with the search for lower states, in our DFT code, 15 runs (110 to 111 atoms): 46 to 2,120 s each on 8 vCPUs (AMD EPYC, AMD EPYC 9755, Intel Xeon, Intel Xeon 6975P-C, Intel Xeon Platinum 8488C).", "single points in r²SCAN, then r²SCAN+rVV10, then PBEsol, with the search for lower states, in our DFT code, 11 runs (111 atoms): 150 to 764 s each on 8 vCPUs (AMD EPYC, AMD EPYC 9755, Intel Xeon).", "single points in HSE06, then DD-PBE0, with the search for lower states, in our DFT code, 9 runs (111 atoms): 34 to 51 s each on one H100.", "relaxations of the film with the guest taken out, in r²SCAN at the searches' cutoff, in our DFT code, 4 runs (110 atoms): 114 to 474 s each on 4 vCPUs (AMD EPYC 9755, Intel Xeon).", "single points in HSE06, then DD-PBE0, with the search for lower states, in our DFT code, 2 runs (111 atoms): 1,074 to 1,230 s each on 16 vCPUs (Intel Xeon)."]}